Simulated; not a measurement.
{"formula": "YAlTe2", "space_group": "Pm", "property": "spin–orbit splittings at the band edges", "method": {"name": "r²SCAN with spin–orbit coupling", "program": "dft", "known_error": "In our tests on 11 semiconductors with no atom heavier than tellurium, r²SCAN's split-off energies were typically 5% under the measured ones (in Carrier and Wei, arXiv:cond-mat/0403409), while its gaps are usually too narrow, and its spin splittings have had only one test against measurement (Sakano et al., arXiv:1205.3005)."}, "notes": ["The bands, and so the gap, were made self-consistent with spin–orbit coupling, with no atom moved."], "caution": "The crystal's structure or ground state is in some doubt; see the notes after the results.", "values": {"r²SCAN_gap_without_the_coupling_eV": 0.08, "r²SCAN_gap_with_the_coupling_eV": 0.0}, "structure": {"cell": {"a": 4.261, "b": 4.252, "c": 6.21, "beta": 109.81}, "sites": [["Y", "1a", 0, 0, 0], ["Al", "1b", 0.2663, 0.5, 0.384], ["Te", "1a", 0.715, 0, 0.4076], ["Te", "1b", 0.4199, 0.5, 0.8376]], "relaxed_in": "r²SCAN+rVV10", "starting_structure": "a calculated one from the Alexandria database"}, "ground_state": {"method": "r²SCAN+rVV10", "program": "dft", "energy_above_hull_meV_per_atom": 85, "magnetic_order": "none"}, "notes_on_the_results": {"notes": ["With the coupling any gap is under 0.05 eV in this functional, so there are no band edges to tell of.", "HSE06 with the coupling keeps a gap, of 0.18 eV.", "The remaining notes are on the crystal's structure and ground state.", "In r²SCAN+rVV10, a gap as narrow as this crystal's is often half the real one, or less."]}, "run_times": {"this_property": ["r²SCAN single point, 2 runs (4 atoms): 7 s (90 k-points) and 10 s (350 k-points) on 4 vCPUs (AMD EPYC).", "r²SCAN single point with band energies, 4 runs (4 atoms, 216 k-points): from 7 s (bands at 11 k-points) to 20 s (bands at 342 k-points) on 4 vCPUs (AMD EPYC), summing to 49 s.", "r²SCAN+SOC single point with band energies (4 atoms, 160 k-points, with a search for the band edges over many further k-points): 19 s on 16 vCPUs (AMD EPYC).", "Together these used 9.5 vCPU-minutes."]}}